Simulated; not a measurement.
{"material": "amorphous SiO₂/largely crystalline HfO₂ with an oxide layer of 75% Sr and 25% Ti", "family": "dipole layers between amorphous silica and largely crystalline hafnia", "design": {"dopant": "Ti", "codopant": "Sr", "share": 75}, "added_cations_1e14_per_cm2": {"Sr": 5.44, "Ti": 1.81}, "method": "Learned potentials made this structure. NEP89 quenched the two films, and PET-MAD relaxed them, and then, with every mass set to 25 u, melted the middle of the stack at 5000 K, held it at 3200 K for 4.5 ps, cooled it to 1400 K in 9 ps and then to 100 K, and relaxed it. r²SCAN at 500 eV (PAW, Γ point, dipole correction) then relaxed it for up to 12 steps, towards 0.12 eV/Å. Atoms tagged 0 stayed where the potentials put them, and those tagged 2 moved as one body. The undoped stacks' and crystalline oxides' values were calculated beforehand in the DFT code, with the same PAW files. A threshold shift is the vacuum step of a blank, which is the same stack with a layer of HfO₂, less this stack's.", "check_against_measurements": "This method missed its check: for six elements, differences between mean shifts were 0.32 V off, where 0.25 was allowed and predicting no change gives 0.44. That supports a large change's direction, and not its size. The other quantities are unchecked. Measured with Sr alone, in other stacks: the most negative of five caps of unknown dose (Kirsch et al., Applied Physics Letters, 2008), whose shifts were 0.25 to 0.6 V in size (Sivasubramani et al., VLSI Symposium 2007). Measured with Ti alone, in other stacks: about +0.25 V for 1 nm of its oxide (Maeng et al., Applied Physics Letters 96, 082905, 2010).", "limits": "There is no silicon channel, gate metal or fixed charge, and the layer was put at the interface by hand. The potentials have no explicit long-range electrostatics. PET-MAD's energies favour large dipoles more than r²SCAN's do, so it probably exaggerates differences between layers. The slab's free faces can set its gap. The melt's height is fixed by an assumed volume for each oxide, which the added thickness mostly repeats.", "note": "This is one small glass. Its step scatters from glass to glass by 0.6 to 1.2 V, depending on the layer, so only the mean of many is a prediction. A state's shares are as the DFT code divides it among the atoms, and another division would give other shares.", "zero_of_the_shifts": "The blank only adds HfO₂ to HfO₂, which should shift nothing, yet its vacuum step lies 0.26 ± 0.05 V from that of the stack with no layer, for an unknown cause. So the zero of these shifts is unsure by about that much, and those from the blank were mostly more negative than the measured ones.", "threshold_shift_of_all_cells_V": {"mean": -0.927, "standard_error": 0.08, "cells": 128, "mean_from_the_stack_with_no_layer": -0.662}, "r2SCAN": {"vacuum_step_hafnia_less_silica_eV": -1.473, "slab_gap_eV": 3.235, "highest_filled_state_shares": {"O": 0.93, "Si": 0.01, "Hf": 0.02, "Sr": 0.04, "Ti": 0.0}, "lowest_empty_state_shares": {"O": 0.2, "Si": 0.0, "Hf": 0.04, "Sr": 0.0, "Ti": 0.75}, "threshold_shift_V": 0.197, "largest_force_left_eV_per_angstrom": 0.102, "dopants": {"Sr": {"effective_coordination_number": 5.18, "oxygen_bond_angstrom": 2.56, "share_of_its_oxygens_on_Si": 0.78, "share_of_its_oxygens_on_Hf": 0.43}, "Ti": {"effective_coordination_number": 5.0, "oxygen_bond_angstrom": 1.919, "share_of_its_oxygens_on_Si": 0.45, "share_of_its_oxygens_on_Hf": 0.64}}, "Si_O_Si_bridges": 39, "oxygens_on_one_Si": 19, "O_O_bonds": 0}, "structure_from_the_learned_potentials": {"cell_angstrom": [10.5, 10.5, 29.0], "elements": "O O O O O O Si O Si Si Si O O O O O Si Si Si O O O O O O Si Si Si O O O Si O O O O Si O O O O Si O O O O Si Si O O Si Si O O Si O O O O O Si Si Si Si O O O Si O O O Si O O Hf O O Hf Hf Hf O O O Hf O O O O Hf O O O Hf O O Hf O O O O Hf O Hf O O Hf O O O O O O Hf Hf Hf O Hf Hf O O O Hf Hf O Hf O O O Hf O Hf O O O O O O O O Hf Hf O O Hf O O O Sr Sr O O O Sr Sr Sr Ti O Sr O O Ti O", "tags": "010001100100101110101101100111011110100001101111011100001100000110101010222211121121122122122121222111221222211122111111122211121211212121222211111111111111111111", "positions_angstrom": [[2.609, 7.785, 8.27], [9.631, 7.849, 17.741], [5.663, 5.964, 8.487], [4.306, 8.141, 6.322], [8.296, 1.01, 6.158], [6.694, 9.419, 10.247], [9.544, 1.203, 12.266], [8.242, 5.737, 7.482], [5.286, 4.387, 8.421], [8.793, 3.915, 11.174], [10.488, 8.053, 6.436], [6.395, 3.799, 7.412], [1.367, 3.783, 15.196], [2.153, 3.563, 5.702], [1.617, 5.601, 12.688], [1.173, 9.609, 9.591], [8.148, 2.564, 16.244], [8.825, 5.439, 5.996], [1.244, 8.028, 9.148], [3.838, 4.085, 7.759], [5.227, 1.0, 10.486], [0.727, 5.884, 16.326], [0.274, 1.742, 5.992], [8.549, 2.511, 12.028], [6.916, 8.961, 13.919], [6.728, 1.001, 6.489], [0.624, 3.317, 6.236], [3.657, 0.499, 14.885], [7.916, 7.058, 9.627], [9.879, 0.52, 10.846], [6.477, 1.127, 8.117], [5.805, 0.129, 9.32], [9.832, 5.064, 11.757], [4.839, 1.542, 14.262], [5.182, 4.232, 10.066], [6.797, 8.0, 7.506], [0.563, 3.347, 9.341], [1.538, 8.068, 5.918], [9.853, 0.628, 8.186], [2.889, 5.972, 6.247], [6.051, 10.086, 6.065], [0.886, 5.599, 11.286], [1.17, 1.852, 9.571], [4.785, 4.361, 5.342], [5.077, 4.897, 12.679], [1.388, 4.386, 10.281], [5.831, 5.164, 11.305], [0.291, 0.472, 9.513], [9.567, 6.902, 5.698], [9.482, 3.439, 9.787], [8.413, 8.883, 13.297], [7.151, 7.921, 10.754], [9.976, 4.324, 5.666], [4.895, 9.647, 8.386], [7.15, 6.618, 8.299], [6.222, 2.207, 5.505], [3.697, 9.423, 14.645], [8.306, 8.125, 11.868], [7.487, 4.775, 5.233], [0.604, 3.731, 7.79], [3.409, 4.463, 6.225], [5.507, 8.925, 7.068], [6.265, 3.812, 5.791], [2.283, 4.897, 16.164], [1.008, 6.994, 10.402], [0.049, 7.833, 8.088], [9.302, 2.879, 15.173], [2.859, 7.511, 6.686], [5.962, 6.866, 11.244], [9.984, 9.557, 6.087], [9.501, 8.224, 14.276], [9.77, 0.587, 6.579], [8.94, 3.694, 21.753], [1.947, 8.944, 21.76], [7.19, 10.358, 22.238], [3.69, 1.298, 23.767], [0.07, 2.366, 19.649], [3.663, 0.829, 18.479], [1.94, 3.448, 19.573], [5.442, 2.445, 23.341], [0.252, 1.767, 13.136], [5.261, 4.882, 18.135], [3.695, 8.99, 23.718], [0.305, 0.83, 18.304], [8.724, 2.467, 17.804], [1.943, 6.223, 21.95], [7.193, 6.549, 23.763], [0.212, 7.539, 19.965], [7.192, 5.108, 22.237], [1.942, 3.695, 21.756], [7.201, 2.353, 19.874], [5.445, 3.692, 21.754], [3.691, 10.357, 22.242], [7.252, 1.157, 16.281], [8.942, 8.942, 21.757], [5.193, 2.63, 16.062], [0.193, 6.549, 23.765], [5.44, 0.971, 21.953], [7.192, 1.3, 23.763], [0.254, 10.096, 20.045], [0.175, 6.221, 18.271], [2.111, 7.223, 18.202], [8.941, 2.446, 23.338], [3.693, 3.74, 23.712], [0.265, 4.844, 19.955], [1.944, 7.694, 23.343], [1.942, 0.972, 21.952], [0.191, 1.3, 23.765], [3.694, 6.547, 23.763], [3.639, 4.883, 20.088], [7.313, 7.637, 19.266], [2.277, 4.699, 17.887], [0.192, 10.359, 22.241], [3.692, 5.108, 22.237], [9.062, 8.746, 19.585], [3.108, 6.235, 15.662], [5.425, 3.554, 19.673], [6.934, 6.079, 17.944], [7.125, 4.858, 20.075], [3.681, 10.036, 20.087], [5.402, 2.185, 18.062], [5.443, 7.695, 23.339], [1.942, 2.445, 23.341], [0.191, 8.99, 23.716], [5.487, 8.674, 19.629], [5.099, 7.336, 18.059], [2.294, 1.257, 14.455], [8.942, 0.969, 21.95], [1.954, 8.644, 19.7], [5.44, 8.943, 21.754], [7.145, 0.897, 18.513], [7.204, 10.04, 20.136], [5.443, 6.22, 21.948], [1.993, 2.009, 18.111], [7.19, 8.991, 23.713], [3.961, 0.9, 16.445], [7.192, 3.742, 23.715], [3.726, 7.495, 20.058], [0.189, 3.742, 23.712], [0.192, 5.11, 22.238], [8.943, 7.695, 23.342], [8.943, 6.222, 21.951], [8.893, 10.324, 18.231], [8.888, 3.667, 19.582], [3.699, 2.335, 19.909], [8.689, 0.041, 13.033], [6.95, 3.667, 16.049], [6.24, 0.599, 12.53], [1.715, 8.288, 15.884], [8.853, 5.169, 18.152], [0.206, 0.819, 16.238], [5.516, 10.128, 18.24], [8.098, 9.012, 16.185], [5.184, 7.074, 14.528], [9.91, 5.425, 14.383], [3.719, 6.229, 18.651], [1.963, 9.96, 18.097], [3.072, 3.653, 13.188], [3.721, 3.839, 15.82], [7.061, 6.783, 16.171], [0.633, 2.028, 14.97], [7.383, 4.641, 11.228]]}, "structure_after_r2SCAN": {"cell_angstrom": [10.5, 10.5, 29.0], "elements": "O O O O O O Si O Si Si Si O O O O O Si Si Si O O O O O O Si Si Si O O O Si O O O O Si O O O O Si O O O O Si Si O O Si Si O O Si O O O O O Si Si Si Si O O O Si O O O Si O O Hf O O Hf Hf Hf O O O Hf O O O O Hf O O O Hf O O Hf O O O O Hf O Hf O O Hf O O O O O O Hf Hf Hf O Hf Hf O O O Hf Hf O Hf O O O Hf O Hf O O O O O O O O Hf Hf O O Hf O O O Sr Sr O O O Sr Sr Sr Ti O Sr O O Ti O", "tags": "010001100100101110101101100111011110100001101111011100001100000110101010222211121121122122122121222111221222211122111111122211121211212121222211111111111111111111", "positions_angstrom": [[2.609, 7.785, 8.27], [9.991, 8.39, 17.548], [5.663, 5.964, 8.487], [4.306, 8.141, 6.322], [8.296, 1.01, 6.158], [6.722, 9.47, 10.204], [9.454, 1.299, 12.24], [8.242, 5.737, 7.482], [5.286, 4.387, 8.421], [8.867, 4.013, 11.137], [10.488, 8.053, 6.436], [6.395, 3.799, 7.412], [1.631, 4.214, 15.063], [2.153, 3.563, 5.702], [1.728, 5.746, 12.6], [1.164, 9.646, 9.584], [8.351, 3.086, 15.929], [8.825, 5.439, 5.996], [1.247, 8.074, 9.13], [3.838, 4.085, 7.759], [5.151, 0.985, 10.458], [1.085, 6.38, 16.131], [0.274, 1.742, 5.992], [8.582, 2.674, 12.024], [7.018, 8.825, 13.856], [6.728, 1.001, 6.489], [0.624, 3.317, 6.236], [3.816, 1.043, 14.615], [7.987, 7.113, 9.56], [9.838, 0.591, 10.835], [6.477, 1.127, 8.117], [5.794, 0.15, 9.307], [9.904, 5.159, 11.726], [5.047, 1.983, 13.969], [5.174, 4.272, 10.083], [6.797, 8.0, 7.506], [0.621, 3.367, 9.343], [1.538, 8.068, 5.918], [9.853, 0.628, 8.186], [2.889, 5.972, 6.247], [6.051, 10.086, 6.065], [0.94, 5.668, 11.236], [1.198, 1.863, 9.567], [4.785, 4.361, 5.342], [5.359, 4.997, 12.672], [1.458, 4.418, 10.271], [5.954, 5.253, 11.219], [0.277, 0.509, 9.524], [9.567, 6.902, 5.698], [9.556, 3.483, 9.778], [8.479, 8.991, 13.171], [7.235, 7.99, 10.674], [9.976, 4.324, 5.666], [4.895, 9.647, 8.386], [7.15, 6.618, 8.299], [6.222, 2.207, 5.505], [3.874, 10.01, 14.217], [8.418, 8.214, 11.752], [7.487, 4.775, 5.233], [0.604, 3.731, 7.79], [3.409, 4.463, 6.225], [5.507, 8.925, 7.068], [6.265, 3.812, 5.791], [2.589, 5.335, 15.936], [1.021, 7.052, 10.37], [0.049, 7.833, 8.088], [9.571, 3.416, 14.949], [2.859, 7.511, 6.686], [6.036, 6.949, 11.153], [9.984, 9.557, 6.087], [9.692, 8.506, 14.099], [9.77, 0.587, 6.579], [9.316, 4.219, 21.509], [2.324, 9.47, 21.516], [7.567, 10.883, 21.995], [4.067, 1.824, 23.524], [0.373, 2.884, 19.306], [4.037, 1.336, 18.236], [2.3, 3.966, 19.334], [5.818, 2.97, 23.097], [0.212, 1.747, 13.118], [5.645, 5.394, 17.899], [4.072, 9.515, 23.475], [0.722, 1.285, 18.07], [8.808, 3.11, 17.518], [2.32, 6.748, 21.707], [7.57, 7.074, 23.519], [0.587, 8.067, 19.751], [7.568, 5.633, 21.993], [2.319, 4.22, 21.512], [7.524, 2.862, 19.664], [5.822, 4.217, 21.51], [4.068, 10.882, 21.998], [7.527, 1.646, 15.996], [9.318, 9.468, 21.513], [5.469, 3.034, 15.722], [0.57, 7.074, 23.521], [5.817, 1.496, 21.709], [7.569, 1.825, 23.519], [0.64, 10.618, 19.816], [0.54, 6.752, 18.071], [2.489, 7.711, 17.985], [9.318, 2.971, 23.094], [4.07, 4.265, 23.469], [0.664, 5.355, 19.742], [2.321, 8.219, 23.099], [2.319, 1.497, 21.708], [0.568, 1.825, 23.522], [4.07, 7.072, 23.52], [4.005, 5.402, 19.84], [7.695, 8.192, 19.11], [2.647, 5.164, 17.659], [0.569, 10.884, 21.997], [4.069, 5.633, 21.993], [9.44, 9.308, 19.356], [3.475, 6.676, 15.517], [5.767, 4.042, 19.421], [7.337, 6.578, 17.895], [7.481, 5.383, 19.825], [4.063, 10.553, 19.844], [5.718, 2.694, 17.772], [5.82, 8.22, 23.095], [2.319, 2.97, 23.097], [0.568, 9.516, 23.472], [5.856, 9.218, 19.39], [5.519, 7.848, 17.829], [2.501, 1.836, 14.154], [9.319, 1.494, 21.707], [2.342, 9.136, 19.47], [5.817, 9.468, 21.51], [7.49, 1.445, 18.25], [7.562, 10.593, 19.888], [5.82, 6.745, 21.704], [2.366, 2.495, 17.914], [7.566, 9.516, 23.469], [4.177, 1.35, 16.178], [7.569, 4.267, 23.471], [4.12, 8.01, 19.811], [0.566, 4.267, 23.468], [0.568, 5.635, 21.994], [9.319, 8.22, 23.098], [9.32, 6.747, 21.707], [9.255, 10.894, 17.992], [9.239, 4.159, 19.34], [4.073, 2.845, 19.678], [8.498, 0.17, 12.948], [7.154, 4.145, 15.55], [5.817, 0.126, 12.542], [2.166, 8.692, 15.581], [9.266, 5.69, 17.991], [0.507, 1.315, 16.048], [5.885, 10.634, 17.966], [8.346, 9.416, 16.003], [5.742, 6.649, 14.57], [10.094, 5.898, 14.334], [4.103, 6.734, 18.396], [2.348, 10.436, 17.86], [3.281, 3.868, 12.84], [4.049, 4.306, 15.548], [7.644, 7.048, 16.076], [0.808, 2.483, 14.75], [7.484, 4.774, 10.982]]}, "run_times": ["melt and quench of 2 cells with the learned potential PET-MAD, 64 runs (162 atoms): 2,042 to 5,028 s each on 4 vCPUs (AMD EPYC, Intel Xeon).", "r²SCAN relaxation, 128 runs (162 atoms): 118 to 1,230 s each on 16 vCPUs (AMD EPYC, Intel Xeon).", "HSE06 single point, 4 runs (162 atoms): 370 to 527 s each on 16 vCPUs (AMD EPYC)."]}